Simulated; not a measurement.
{"material": "amorphous Sb₃₀Ge₆Se₅₇Te₇", "family": "selector and phase-change alloys", "design": {"base": "Se", "second": "Te", "second_percent": 7, "third": "Sb", "third_percent": 30, "fourth": "Ge", "fourth_percent": 6}, "nominal_atomic_percent": {"Ge": 6.0, "Sb": 30.0, "Se": 57.0, "Te": 7.0}, "method": "One cell of this glass, which learned potentials quenched from the melt and DFT then relaxed. One cell's values scatter about the glass's. The melts were cooled under a load, which was chosen to bring six trial glasses near their measured densities. So fast a quench leaves more disorder than a real glass has, and the composition may really crystallise or unmix. VASP then calculated the cells in r²SCAN+rVV10 at one k-point, without spin. A cell counts as relaxed if no force is over 0.15 eV/Å. A learned potential proposes how the ions follow a strain or a field, and directions in which it slides are pinned. That can leave one cell's modulus a fifth too high. The moduli are Voigt's averages, an upper bound. Neighbours are counted within 0.4 Å of the sum of their covalent radii but not across four-membered rings, and their means are over the atoms. The mean bond length averages each kind of bond's median. The formation energy is from the elements' crystals and molecules, whose runs had their own cutoff and k-meshes, with no correction. The electrons' responses are plain r²SCAN's. The spectrum is of independent electrons on a finer mesh, with the empty bands raised by HSE06's shift. Tauc's line is fitted where α is 100,000 to 400,000 per cm. The index is at 1550 nm, from that spectrum alone. The index leaves out the defects' absorption, below the Tauc gap or under 0.25 eV in r²SCAN. A nearly gapless cell's index can be a fifth from the others'.", "check_against_measurements": {"summary": "Against measurements on chalcogenide films and glasses, this method's mean error, and its root-mean-square error in a change, were: density 3% low and 4% (32 cases, and 1 with no value); Young's modulus 14% low and 20% (32 cases); index 7% high and 11% (18 cases); dielectric constant κ 4% high and 24% (8 cases, and 2 with no value); Tauc gap 22% low and 29% (27 cases). Over amorphous materials of all sorts, they were 1% high and 2% for 50 bond lengths, and 1% high and 13% for 53 coordination numbers. Between like materials the Tauc gap did no better than predicting no change. There were too few cases to judge dielectric constant κ. No formation energy or thermal conductivity was compared.", "properties": {"density": {"bar": "met", "least_change_taken_as_resolved": "10%"}, "Young's modulus": {"bar": "missed, with an error in a change of 20%, against a bar of 13% and 44% for predicting no change", "least_change_taken_as_resolved": "22%"}, "refractive index": {"bar": "missed, with an error in a change of 11%, against a bar of 3.5% and 22% for predicting no change", "least_change_taken_as_resolved": "13%"}, "mean bond length": {"bar": "missed, with an error in a change of 2.7% among films, against a bar of 2% and 22% for predicting no change", "least_change_taken_as_resolved": "4%"}, "mean coordination number": {"bar": "missed, with an error in a change of 13% (15% among films), against a bar of 10% and 69% for predicting no change", "least_change_taken_as_resolved": "17%"}}, "failed": {"Tauc gap, between like materials": "an error in a change of 29%, against a bar of 9% and 24% for predicting no change"}}, "atoms_in_the_cell": {"Ge": 6, "Sb": 30, "Se": 57, "Te": 7}, "density_g_per_cm3": 4.977, "youngs_modulus_gpa": 14.806, "mean_coordination": 2.5, "mean_bond_length_angstrom": 2.597, "formation_energy_ev_per_atom": -0.184, "static_dielectric_constant": 18.067, "refractive_index": 3.029, "tauc_gap_ev": 1.555, "bulk_modulus_gpa": 13.893, "shear_modulus_gpa": 5.598, "electronic_dielectric_constant": 8.672, "hse06_gap_between_levels_at_gamma_ev": 1.598, "failures": [], "structure_from_the_learned_potential": {"cubic_cell_side_angstrom": 14.597, "positions_angstrom": {"Ge": [[3.376, 12.545, 8.712], [11.024, 4.587, 5.383], [8.227, 2.992, 13.262], [11.875, 7.806, 3.699], [3.295, 11.459, 5.194], [4.66, 8.016, 4.527]], "Sb": [[7.997, 11.882, 2.607], [13.48, 8.208, 0.745], [7.633, 10.263, 6.225], [0.215, 0.403, 2.604], [12.334, 7.183, 7.712], [11.462, 11.844, 11.745], [10.307, 12.645, 7.915], [13.964, 4.774, 13.751], [9.074, 8.733, 9.85], [14.205, 11.565, 8.992], [9.182, 1.313, 9.948], [3.404, 2.748, 9.031], [8.606, 1.617, 6.151], [13.836, 0.885, 13.446], [4.554, 2.515, 12.844], [12.493, 12.315, 0.706], [9.495, 4.202, 2.089], [7.234, 5.936, 11.501], [13.536, 7.707, 11.029], [1.868, 4.618, 5.473], [3.086, 9.362, 1.412], [4.187, 6.743, 13.693], [2.507, 13.257, 12.013], [0.597, 8.437, 4.491], [7.378, 0.909, 2.087], [5.855, 5.654, 6.489], [0.096, 4.0, 9.904], [6.459, 9.628, 12.467], [3.476, 3.752, 1.905], [3.848, 0.484, 4.243]], "Se": [[4.982, 10.292, 3.911], [6.271, 3.888, 14.317], [8.043, 12.79, 6.727], [0.382, 13.225, 0.688], [12.755, 3.042, 12.208], [1.73, 10.153, 6.288], [4.651, 4.182, 10.905], [1.556, 2.003, 10.713], [9.352, 4.012, 6.951], [11.538, 14.154, 13.621], [9.134, 13.283, 10.194], [3.051, 7.197, 2.998], [13.312, 10.706, 13.415], [4.356, 3.815, 5.274], [7.425, 3.227, 3.327], [12.785, 9.228, 5.355], [11.295, 3.034, 3.614], [7.353, 1.221, 11.953], [0.105, 7.77, 8.575], [5.578, 8.347, 0.562], [2.249, 5.032, 8.557], [10.695, 0.649, 7.443], [9.412, 4.46, 11.895], [1.16, 3.89, 2.969], [3.616, 1.141, 1.748], [7.154, 1.609, 8.341], [1.369, 13.693, 8.624], [4.569, 13.6, 10.487], [13.366, 2.019, 1.113], [1.881, 7.962, 14.128], [6.306, 14.325, 4.202], [12.89, 13.703, 3.874], [11.804, 6.065, 10.113], [13.893, 13.709, 6.008], [4.686, 12.645, 6.75], [7.093, 10.344, 9.947], [13.135, 4.983, 6.413], [13.56, 6.411, 2.784], [12.098, 9.981, 9.915], [11.208, 9.011, 1.785], [0.858, 5.719, 11.73], [9.763, 9.45, 7.381], [3.304, 10.251, 9.426], [10.044, 6.619, 4.622], [7.862, 6.557, 9.052], [9.153, 10.137, 4.095], [8.436, 7.914, 12.771], [4.746, 7.937, 11.441], [6.73, 6.908, 4.373], [0.51, 10.096, 2.551], [9.706, 2.202, 0.363], [2.571, 12.916, 3.482], [12.092, 6.553, 13.65], [4.049, 7.531, 6.76], [2.466, 3.563, 14.099], [3.775, 11.595, 13.613], [13.09, 13.404, 10.444]], "Te": [[7.886, 13.089, 13.546], [13.507, 1.533, 6.794], [5.409, 13.283, 0.102], [1.618, 1.959, 6.382], [9.148, 10.919, 0.186], [9.672, 14.14, 3.012], [1.472, 10.63, 11.116]]}}, "structure_relaxed_by_dft": {"cubic_cell_side_angstrom": 14.681, "positions_angstrom": {"Ge": [[3.354, 12.483, 8.662], [11.265, 4.52, 5.348], [8.235, 3.029, 13.477], [11.829, 7.752, 3.568], [3.23, 11.55, 5.066], [4.587, 8.069, 4.285]], "Sb": [[7.969, 12.023, 2.704], [13.505, 8.314, 0.683], [7.555, 10.266, 6.235], [0.311, 0.495, 2.519], [12.427, 7.183, 7.626], [11.471, 11.82, 11.871], [10.158, 12.63, 8.185], [13.979, 4.806, 13.739], [9.062, 8.406, 9.745], [14.103, 11.379, 9.021], [9.236, 1.366, 10.132], [3.646, 2.906, 9.39], [8.863, 1.548, 6.293], [13.882, 0.847, 13.399], [4.468, 2.741, 13.263], [12.69, 12.393, 0.705], [9.74, 4.184, 2.106], [7.246, 6.075, 11.92], [13.59, 7.658, 11.017], [2.04, 4.575, 5.774], [3.013, 9.635, 1.298], [4.277, 7.033, 13.848], [2.331, 13.192, 11.762], [0.456, 8.526, 4.358], [7.457, 1.042, 2.223], [6.109, 5.8, 6.173], [0.264, 3.963, 9.962], [6.591, 9.871, 12.396], [3.581, 3.909, 2.224], [3.889, 0.571, 4.274]], "Se": [[4.935, 10.384, 3.817], [6.367, 3.897, 0.012], [7.937, 12.774, 6.944], [0.454, 13.359, 0.601], [12.836, 3.029, 12.169], [1.591, 10.308, 6.125], [4.717, 4.397, 11.31], [1.755, 2.069, 11.009], [9.805, 3.887, 7.096], [11.605, 14.161, 13.684], [9.062, 13.437, 10.443], [2.87, 7.38, 2.815], [13.389, 10.759, 13.455], [4.539, 3.732, 5.599], [7.711, 3.342, 3.512], [12.68, 9.214, 5.23], [11.543, 2.957, 3.592], [7.325, 1.365, 12.045], [0.067, 7.91, 8.464], [5.549, 8.798, 0.581], [2.44, 5.141, 8.779], [10.844, 0.428, 7.652], [9.449, 4.598, 12.253], [1.257, 3.797, 3.286], [3.894, 1.333, 1.793], [7.309, 1.64, 8.404], [1.328, 13.616, 8.907], [4.572, 13.447, 10.467], [13.498, 2.032, 0.98], [1.885, 8.15, 14.098], [6.377, 14.614, 4.414], [13.044, 14.042, 3.894], [12.033, 5.903, 9.987], [14.14, 13.822, 5.97], [4.564, 12.77, 6.662], [7.35, 10.333, 9.871], [13.387, 5.146, 6.223], [13.61, 6.448, 2.664], [12.034, 9.881, 10.025], [11.107, 8.904, 1.641], [0.92, 5.704, 11.791], [9.555, 9.012, 7.218], [3.25, 10.159, 9.245], [10.071, 6.437, 4.526], [7.526, 6.325, 9.341], [9.133, 10.244, 4.143], [8.569, 8.198, 12.836], [4.86, 8.098, 11.533], [6.542, 6.862, 3.822], [0.296, 10.221, 2.425], [9.725, 2.093, 0.427], [2.711, 13.071, 3.337], [12.186, 6.653, 13.484], [4.196, 7.55, 6.564], [2.559, 4.047, 14.502], [3.654, 11.529, 13.486], [13.12, 13.303, 10.5]], "Te": [[7.656, 13.324, 13.789], [13.743, 1.415, 7.085], [5.096, 13.176, 0.136], [1.759, 1.945, 6.824], [9.101, 11.195, 0.242], [9.7, 14.216, 3.11], [1.44, 10.45, 10.979]]}}, "run_times": ["melt and quench on a learned NEP in LAMMPS, and an anneal on PET-MAD-S 1.6, 6 runs (100 atoms): 987 to 1,271 s each on 4 vCPUs (AMD EPYC).", "r²SCAN+rVV10 relaxation in VASP, 6 runs (100 atoms): 699 to 1,761 s each on 16 vCPUs (AMD EPYC).", "r²SCAN response to a field in VASP, 3 runs (100 atoms): 1,419 to 2,995 s each on 16 vCPUs (AMD EPYC, Intel Xeon).", "r²SCAN+rVV10 force constants in VASP, 3 runs (100 atoms): 417 to 3,142 s each on 16 vCPUs (AMD EPYC).", "r²SCAN+rVV10 elastic constants in VASP, 6 runs (100 atoms): 839 to 1,267 s each on 16 vCPUs (AMD EPYC).", "HSE06 levels in VASP, 4 runs (100 atoms): 153 to 339 s each on 16 vCPUs (AMD EPYC, Intel Xeon).", "r²SCAN optical spectrum in VASP, 4 runs (100 atoms): 581 to 769 s each on 16 vCPUs (AMD EPYC).", "r²SCAN response to a field in VASP, with no result: 136 s on 16 vCPUs (AMD EPYC)."]}